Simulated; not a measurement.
{"fragment": "cyclo[C(CF3)CHC(CF3)OSiO]", "formula": "SiC5HO2F6", "face": "Ir(111)", "about": "Part of a network of reactions for the thermal atomic layer deposition of Ir on itself. The slab was cut from the crystal at rev-vdW-DF2's lattice (a = 3.859 Å), and is 11.1 Å thick, with its lowest 67% of atoms held. In rev-vdW-DF2's tests of this slab with Cl, CO and an adatom, a finer k-mesh than the energies' moved an energy of adsorption by up to 0.02 eV (1.0%), a wider cell (where the site was the same) by 0.05 eV (2.3%), and more held layers by 0.06 eV (2.9%), where the percentages are of those energies' mean size.", "method": "Plane-wave PAW DFT. rev-vdW-DF2 made the structures and vibrations, from starts that learned potentials proposed, and r²SCAN+rVV10, optB88-vdW and RPBE are single points on those structures. optB88-vdW is close kin to rev-vdW-DF2, so their agreement shows little, and RPBE has no dispersion, so it binds large fragments too weakly. A star marks what is adsorbed. Each fragment is alone in its cell on a clean face, where a film that grows is crowded and rough. Energies are electronic, with no zero-point energy unless they say so. The slab is Ir150, with its lowest 100 atoms held, in a cell of 1.61 nm² by 30 Å, with a dipole correction. Its k-mesh is 2×2 shifted for structures and 3×3 shifted for energies, which are extrapolated from a Gaussian smearing of 0.2 eV. Each energy had a search for lower electronic states. rev-vdW-DF2's also tested for a magnet, and the other methods have spin only where it found one. Free molecules and solids were relaxed in rev-vdW-DF2 too, in cells and meshes of their own, and each method has one cutoff for them and the slab. Atoms count as bonded within 1.22 times the sum of their covalent radii plus 0.1 Å, and hollows of different stacking aren't told apart. Wavenumbers are with the slab held still, so by the reduced mass the stretch of a bond to one of its atoms is too low, by up to about half where that atom is much the lighter.", "search": "The learned potential PET-MAD relaxed 112 starts, which were made by docking it at random sites. It then tried 96 changes to the lowest. Another learned potential relaxed 144 more starts. DFT relaxed 4 of the proposed structures.", "known_errors": ["Against 9 binding energies of H, O and small molecules on Ru, Rh and Ir, derived from measurements, the mean absolute error was 0.33 eV (29% of the mean size) in rev-vdW-DF2, 0.49 (43%) in r²SCAN+rVV10, 0.33 (29%) in optB88-vdW and 0.29 (25%) in RPBE. In rev-vdW-DF2, all of them were too strong. RPBE's error is mostly that of NH₃ and two alkanes, which it binds too weakly or not at all. In rev-vdW-DF2, 7 differences between them of over 0.2 eV (0.61 on average) were 25% off, and 100% had the right sign. So rev-vdW-DF2 missed our pass mark (0.2 eV and 25%, with differences under 50% off and 85% right in sign). Trends between faces are barely tested. No measured case had a halogen, a precursor or a large ligand, or was on Mo or a compound.", "A random 75 early fragments were searched again, about three times as hard and from another seed. In rev-vdW-DF2 that found a state over 0.1 eV lower (3% of a mean formation energy) in 6 of them, by at most 0.8 eV. The larger ones among them had had about 50 to 65 starts on PET-MAD, where later ones have 112."], "first_starts_that_became_something_else_on_PET-MAD": {"[F][C]([F])([F])[C]1[CH][C]2([C]([F])([F])[F])[O][Si]2[O]1*": 19, "cyclo[C(CF3)CC(CF3)OSiO]* + H*": 9, "[F][C]([F])([F])[C]12[CH][C]3([C]([F])([F])[F])[O][Si]13[O]2*": 2, "[F][C]([F])([F])[C]12[CH][C]1([C]([F])([F])[F])[O][Si][O]2*": 2, "others": 2}, "formation_energy_eV": {"reaction": "6 HF(g) + 5 CH4(g) + 2 H2O(g) + SiH4(g) → cyclo[C(CF3)CHC(CF3)OSiO]* + 16.5 H2(g)", "rev-vdW-DF2": 6.37, "r²SCAN+rVV10": 6.55, "optB88-vdW": 6.11, "RPBE": 9.96, "range": "3.85 eV, 53% of their mean size (0.44 eV without RPBE)", "signs": "agree"}, "in_rev-vdW-DF2": {"bonded": "C to 1 Ir; O to 1 Ir; Si to 3 Ir", "bonds_to_the_slab_Å": {"C8–Ir(s)": [2.17], "O13–Ir(s)": [2.26], "Si14–Ir(s)": [2.32, 2.33, 2.76]}, "own_bonds_Å": {"F1–C2": 1.35, "C2–F3": 1.35, "C2–F4": 1.36, "C2–C5": 1.51, "C5–C6": 1.35, "C6–C8": 1.49, "C8–C9": 1.55, "C9–F10": 1.36, "C9–F11": 1.35, "C9–F12": 1.35, "C8–O13": 1.47, "O13–Si14": 1.76, "C5–O15": 1.37, "Si14–O15": 1.68}, "bader_charge_e": 0.42, "bader_charges_e": {"F1": -0.61, "C2": 1.77, "F3": -0.63, "F4": -0.62, "C5": 0.54, "C6": -0.01, "C8": 0.32, "C9": 1.75, "F10": -0.63, "F11": -0.62, "F12": -0.64, "O13": -1.18, "Si14": 2.2, "O15": -1.31}, "work_function_eV": {"clean": 5.75, "with_it": 5.88}, "d_band_centre_of_the_bonded_atoms_when_clean_eV": -2.13, "largest_move_of_a_slab_atom_Å": 0.2, "wavenumbers_cm-1": "31 41 46 64 69 79 115 143 162 177 219 248 272 285 311 357 375 378 417 447 491 510 538 548 605 643 661 693 723 744 785 811 849 910 1007 1055 1075 1094 1100 1128 1169 1243 1293 1600 3113", "poses_and_their_eV_above_it_on_the_structures_mesh": [["C to 1 Ir; O to 1 Ir; Si to 3 Ir", 0.0], ["Si to 2 Ir", 0.2], ["C to 1 Ir (×3); O to 1 Ir; Si to 3 Ir", 0.4]], "structure_Å": "F1 0.00 0.00 5.41; C2 0.50 0.38 4.21; F3 1.42 1.34 4.42; F4 -0.52 0.93 3.50; C5 1.08 -0.80 3.46; C6 2.34 -0.80 2.97; H7 2.98 0.06 3.18; C8 2.99 -1.93 2.25; C9 4.17 -2.42 3.11; F10 4.74 -3.57 2.66; F11 3.77 -2.68 4.38; F12 5.14 -1.48 3.18; O13 2.09 -3.10 2.17; Si14 0.43 -2.64 1.84; O15 0.14 -1.78 3.26; Ir(s) 3.46 -1.40 0.20; Ir(s) 2.15 -3.78 0.02; Ir(s) -0.65 -3.78 0.14; Ir(s) 0.72 -1.28 -0.03"}, "run_times": ["a search for a fragment's poses with the learned potential PET-MAD (165 atoms): 1,881 s on 16 vCPUs (Intel Xeon).", "relaxations with a learned potential, and not DFT (165 atoms): 32 s on one shared H100.", "rev-vdW-DF2 relaxation of a slab, 5 runs (150 to 165 atoms): 177 to 1,209 s each on 16 vCPUs (AMD EPYC).", "a run of the DFT code that needed more memory, 2 runs (150 to 165 atoms): 244 to 260 s each on 16 vCPUs (AMD EPYC).", "rev-vdW-DF2 single point on a slab, with a search for lower electronic states, 2 runs (150 to 165 atoms): 962 to 1,010 s each on 32 vCPUs (AMD EPYC).", "r²SCAN+rVV10 single point on a slab, with a search for lower electronic states, 2 runs (150 to 165 atoms): 475 to 1,082 s each on 16 vCPUs (AMD EPYC, Intel Xeon).", "optB88-vdW single point on a slab, with a search for lower electronic states, 2 runs (150 to 165 atoms): 189 to 299 s each on 16 vCPUs (AMD EPYC).", "RPBE single point on a slab, with a search for lower electronic states, 2 runs (150 to 165 atoms): 123 to 620 s each on 16 vCPUs (AMD EPYC, Intel Xeon).", "rev-vdW-DF2 single point on a slab, with a search for lower electronic states (150 atoms): 111 s on 16 vCPUs (AMD EPYC).", "rev-vdW-DF2 force constants of an adsorbate by finite differences in the DFT code, 3 runs (165 atoms): 1,645 to 2,577 s each on 16 vCPUs (AMD EPYC)."]}